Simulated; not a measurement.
{"formula": "BaCaGe", "space_group": "Pnma", "property": "Bader charges", "method": {"name": "r²SCAN, with Bader's analysis of the density", "program": "our DFT code", "known_error": "In our tests on over 100 crystals, our DFT code's and VASP's mean charges of an element differed by 0.01 e in the median, and by about 0.3 e at most, in perchlorates, where our DFT code's match a calculation with all the electrons."}, "notes": ["A Bader charge is not an oxidation state: in a salt it's usually smaller, and in an alloy it also counts how the atoms share the space.", "Our own script averages the atoms' charges, and gives any maximum of the density on a bond between two like atoms of a non-metal or metalloid to those atoms."], "caution": "The crystal's structure or ground state is in some doubt; see the notes after the results.", "structure": {"cell": {"a": 8.601, "b": 5.092, "c": 9.135}, "sites": [["Ba", "4c", 0.0276, 0.25, 0.1765], ["Ca", "4c", 0.1419, 0.25, 0.5759], ["Ge", "4c", 0.2827, 0.25, 0.8931]], "relaxed_in": "r²SCAN", "starting_structure": "a calculated one from the Materials Project"}, "values": {"mean_charges_e": {"Ba": 1.12, "Ca": 1.3, "Ge": -2.42}, "mean_basin_volumes_Å3": {"Ba": 32.3, "Ca": 16.8, "Ge": 51.0}}, "ground_state": {"method": "r²SCAN", "program": "our DFT code", "energy_above_hull_meV_per_atom": 0, "magnetic_order": "none"}, "notes_on_the_results": {"notes": ["The remaining notes are on the crystal's structure and ground state.", "In r²SCAN, a gap as narrow as this crystal's is often half the real one, or less."]}, "run_times": {"this_property": ["Our DFT code, r²SCAN single point with Bader charges (12 atoms, 90 k-points): 13 s on 4 vCPUs (AMD EPYC)."]}}